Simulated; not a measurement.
{"formula": "ScTaGe", "space_group": "P4/nmm", "property": "surface energy and work function", "of": {"face": "(1 0 1)", "termination": "Ge, with Ta at 0.91 Å beneath it as cut"}, "method": {"name": "r²SCAN on a slab", "program": "dft", "known_error": "In our r²SCAN tests on four faces of Fe and Ni, work functions were 0.25 to 1.0 eV too low, and Fe's mean surface energy matched measurement; other magnets' are untested."}, "notes": ["The slab was started in the crystal's magnetic order, and no other was tried at the face.", "The surface stress is rough: in our test on one face of a metal, it went from 0.8 to 1.9 N/m with the mesh and the thickness.", "The cut isn't flat, but goes round some atoms.", "The slab is bare and stoichiometric. A learned potential (PET-OMat) chose its cut and starting positions, from which r²SCAN relaxed it. A reconstruction may have been missed, and no other thickness was tried.", "The values leave out spin–orbit coupling.", "The remaining notes are on the crystal's structure and ground state.", "r²SCAN can give a metal moments that are too large, or that the real one lacks, and can choose the wrong order."], "values": {"surface_energy_J_per_m2": 2.19, "work_function_eV": 4.54, "tensile_surface_stress_averaged_over_directions_N_per_m": 1.5, "outer_atoms_move_out_from_slab_middle_A": {"Ge": -0.09}}, "structure": {"origin_choice": 2, "cell": {"a": 3.913, "c": 7.422}, "sites": [["Sc", "2c", 0.25, 0.25, 0.3514], ["Ta", "2a", 0.75, 0.25, 0], ["Ge", "2c", 0.25, 0.25, 0.7367]], "relaxed_in": "r²SCAN", "starting_structure": "a calculated one from the Open Quantum Materials Database", "slab": {"atoms": 18, "thickness_A": 10.4, "surface_cell": {"a": 3.91, "b": 8.39, "gamma": 90.0}}}, "ground_state": {"method": "r²SCAN", "program": "dft", "energy_above_hull_meV_per_atom": 0, "magnetic_order": "ferromagnetic"}, "notes_on_the_results": {"notes": ["The cut breaks 18.3 Sc–Ge (2.84 to 2.86 Å), 6.1 Sc–Sc (3.54 Å), 6.1 Sc–Ta (3.26 Å), 6.1 Ta–Ge (2.77 Å) and 6.1 Ta–Ta (2.77 Å) bonds per nm², for the two new faces together."]}, "run_times": {"this_property": ["The learned potential PET-OMat, first guess at the structure, which DFT may not use (6 atoms): 9 s on 4 vCPUs (Intel Xeon).", "The learned potential PET-OMat, screening and relaxations of candidate slabs, 3 runs (at most 96 atoms): from 24 s (1 face) to 54 s (12 faces) on 16 vCPUs, summing to 2.1 min.", "r²SCAN relaxation in a fixed cell (12 atoms, 100 k-points, spin-polarised, cell with vacuum, 4 steps): 61 s on 4 vCPUs (Intel Xeon Platinum 8488C).", "r²SCAN relaxation in a fixed cell, 2 runs (18 atoms, 50 k-points, spin-polarised, cell with vacuum): 59 s (5 steps) and 76 s (6 steps) on 16 vCPUs (Intel Xeon).", "r²SCAN single point, 2 runs (spin-polarised): 44 s (6 atoms, 1,764 k-points) and 49 s (12 atoms, 196 k-points, cell with vacuum) on 4 vCPUs (Intel Xeon Platinum 8375C).", "r²SCAN single point, 4 runs (spin-polarised): from 31 s (6 atoms, 1,904 k-points) to 2.4 min (18 atoms, 98 k-points, cell with vacuum) on 16 vCPUs (Intel Xeon), summing to 4.6 min.", "Together these used 2.5 vCPU-hours.", "These runs were for 3 cuts of its faces together."]}}